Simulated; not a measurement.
{"material": "amorphous Si₈₀B₂₀ oxynitride with 72% N", "family": "silicate glasses and oxynitrides", "design": {"base": "Si", "second": "B", "second_percent": 20, "third": null, "third_percent": 0, "fourth": null, "fourth_percent": 0, "nitrogen": 72}, "nominal_atomic_percent": {"B": 8.34, "N": 41.96, "O": 16.32, "Si": 33.37}, "method": "One cell of this glass, which learned potentials quenched from the melt and DFT then relaxed. One cell's values scatter about the glass's. Springs kept the hot anions from pairing. So fast a quench leaves more disorder than a real glass has, and the composition may really crystallise or unmix. VASP then calculated the cells in r²SCAN+rVV10 at one k-point, without spin. A cell counts as relaxed if no force is over 0.15 eV/Å. A learned potential proposes how the ions follow a strain or a field, and directions in which it slides are pinned. That can leave one cell's modulus a fifth too high. The moduli are Voigt's averages, an upper bound. Neighbours are counted within 1.32 times the cation's usual distance to its three nearest anions, and their means are over the cations. The mean bond length averages each kind of bond's median. The formation energy is from the elements' crystals and molecules, whose runs had their own cutoff and k-meshes, with no correction. The electrons' responses are plain r²SCAN's. The spectrum is of independent electrons on a finer mesh, with the empty bands raised by HSE06's shift. Tauc's line is fitted where α is 30,000 to 200,000 per cm, and no gap is given where it ends well below the cells' lowest transitions. The index is at 633 nm, from ε∞ in a finite field, with that spectrum's dispersion.", "check_against_measurements": {"summary": "Against measurements on dense films and bulk glasses of oxides and oxynitrides, this method's mean error, and its root-mean-square error in a change, were: density 1% low and 5% (45 cases); Young's modulus 18% low and 21% (29 cases); index 1% high and 3% (34 cases); dielectric constant κ 3% low and 37% (76 cases); Tauc gap 13% low and 23% (31 cases, and 1 with no value). Over amorphous materials of all sorts, they were 1% high and 2% for 50 bond lengths, and 1% high and 13% for 53 coordination numbers. No formation energy or thermal conductivity was compared.", "properties": {"density": {"bar": "met", "least_change_taken_as_resolved": "12%"}, "Young's modulus": {"bar": "missed, with an error in a change of 21% (23% among films), against a bar of 11% and 64% for predicting no change", "least_change_taken_as_resolved": "26%"}, "refractive index": {"bar": "missed, with an error in a change of 4.1% among films, against a bar of 3.5% and 19% for predicting no change", "least_change_taken_as_resolved": "7%"}, "dielectric constant κ": {"bar": "missed, with an error in a change of 37% (45% among films), against a bar of 15% and 90% for predicting no change", "least_change_taken_as_resolved": "45%"}, "Tauc gap": {"bar": "missed, with an error in a change of 23%, against a bar of 9% and 39% for predicting no change", "least_change_taken_as_resolved": "26%"}, "mean bond length": {"bar": "missed, with an error in a change of 2.7% among films, against a bar of 2% and 22% for predicting no change", "least_change_taken_as_resolved": "4%"}, "mean coordination number": {"bar": "missed, with an error in a change of 13% (15% among films), against a bar of 10% and 69% for predicting no change", "least_change_taken_as_resolved": "17%"}}}, "atoms_in_the_cell": {"B": 9, "N": 43, "O": 17, "Si": 34}, "density_g_per_cm3": 2.68, "youngs_modulus_gpa": 175.909, "mean_coordination": 3.767, "mean_bond_length_angstrom": 1.67, "formation_energy_ev_per_atom": -1.496, "static_dielectric_constant": 6.579, "refractive_index": 1.848, "tauc_gap_ev": 4.924, "bulk_modulus_gpa": 119.982, "shear_modulus_gpa": 70.048, "electronic_dielectric_constant": 3.336, "hse06_gap_between_levels_at_gamma_ev": 4.925, "failures": [], "structure_from_the_learned_potential": {"cubic_cell_side_angstrom": 10.632, "positions_angstrom": {"B": [[5.508, 9.874, 4.639], [5.365, 5.541, 6.064], [8.235, 9.133, 3.16], [0.867, 4.274, 1.64], [9.882, 5.6, 3.18], [0.326, 2.065, 5.815], [0.567, 1.619, 1.707], [3.97, 7.24, 1.67], [3.229, 3.612, 0.65]], "N": [[4.525, 6.624, 6.707], [6.084, 0.56, 4.081], [0.396, 5.49, 2.28], [6.257, 5.818, 4.925], [4.502, 3.647, 1.414], [10.492, 0.547, 2.447], [7.569, 10.19, 9.712], [2.807, 7.41, 2.473], [1.313, 2.56, 4.931], [4.906, 4.302, 6.781], [3.882, 1.783, 6.234], [7.364, 8.012, 3.359], [0.147, 3.012, 1.952], [4.005, 9.485, 7.476], [2.688, 9.356, 0.026], [10.609, 2.804, 7.016], [2.796, 0.628, 8.719], [6.562, 4.726, 10.427], [8.216, 6.124, 8.655], [5.132, 9.941, 9.833], [3.461, 2.671, 10.225], [1.462, 8.59, 8.454], [10.607, 8.046, 5.96], [5.92, 8.783, 5.541], [0.285, 8.366, 2.494], [6.982, 7.592, 0.281], [8.738, 4.695, 3.274], [8.591, 1.963, 3.746], [6.303, 1.974, 10.434], [1.6, 1.168, 0.757], [2.048, 4.44, 0.76], [8.082, 7.214, 6.125], [4.339, 0.75, 1.494], [1.364, 7.006, 0.151], [8.784, 3.329, 9.237], [6.321, 5.754, 2.237], [4.127, 6.252, 0.624], [9.993, 6.68, 4.096], [6.407, 8.107, 8.209], [10.379, 9.466, 10.601], [5.541, 1.317, 7.945], [9.251, 8.706, 8.186], [4.245, 9.803, 3.984]], "O": [[6.757, 2.481, 5.904], [10.326, 0.855, 5.45], [2.306, 10.085, 2.596], [2.13, 4.83, 6.773], [9.686, 0.72, 8.644], [8.926, 9.79, 4.177], [10.097, 5.262, 6.298], [8.513, 9.499, 1.878], [0.784, 2.541, 9.381], [9.081, 5.527, 0.172], [1.907, 8.508, 4.63], [3.68, 1.988, 3.644], [6.403, 3.358, 3.572], [5.022, 8.084, 2.003], [3.131, 5.546, 8.97], [0.243, 5.013, 8.639], [8.185, 2.948, 1.251]], "Si": [[6.962, 4.895, 3.577], [2.095, 1.751, 9.827], [9.207, 9.966, 9.368], [3.576, 5.329, 7.426], [6.45, 8.845, 9.777], [9.607, 6.661, 5.712], [5.372, 2.612, 6.76], [4.804, 2.15, 0.582], [10.149, 9.657, 1.654], [1.216, 8.601, 10.114], [7.486, 3.227, 10.454], [6.217, 0.625, 9.386], [9.652, 0.658, 3.971], [5.347, 5.054, 0.997], [2.777, 0.005, 1.177], [9.108, 3.151, 2.553], [6.512, 7.429, 1.963], [9.383, 4.99, 9.26], [0.161, 8.551, 7.505], [6.879, 7.492, 4.951], [3.49, 9.73, 9.182], [5.112, 8.273, 7.007], [1.175, 7.012, 1.863], [10.027, 2.289, 8.57], [7.968, 7.556, 7.778], [0.585, 4.434, 7.12], [2.842, 2.171, 4.984], [2.936, 8.851, 3.444], [3.998, 0.618, 7.472], [0.375, 8.067, 4.262], [4.575, 0.681, 3.191], [6.989, 2.021, 4.354], [2.606, 5.836, 10.489], [7.593, 6.109, 10.276]]}}, "structure_relaxed_by_dft": {"cubic_cell_side_angstrom": 10.608, "positions_angstrom": {"B": [[5.461, 9.828, 4.629], [5.368, 5.512, 6.057], [8.303, 9.042, 3.135], [0.875, 4.274, 1.658], [9.827, 5.613, 3.165], [0.335, 2.02, 5.828], [0.606, 1.624, 1.678], [3.925, 7.249, 1.798], [3.221, 3.593, 0.647]], "N": [[4.513, 6.594, 6.694], [6.073, 0.522, 4.05], [0.399, 5.479, 2.317], [6.255, 5.776, 4.918], [4.494, 3.638, 1.412], [10.52, 0.553, 2.419], [7.544, 10.159, 9.66], [2.753, 7.446, 2.608], [1.289, 2.479, 4.892], [4.925, 4.28, 6.799], [3.872, 1.787, 6.195], [7.374, 8.005, 3.354], [0.17, 3.003, 1.954], [3.976, 9.459, 7.415], [2.685, 9.328, 0.024], [0.005, 2.773, 7.011], [2.751, 0.629, 8.656], [6.541, 4.727, 10.426], [8.186, 6.13, 8.646], [5.083, 9.914, 9.764], [3.467, 2.678, 10.173], [1.506, 8.585, 8.471], [0.087, 7.816, 6.004], [5.906, 8.734, 5.503], [0.228, 8.345, 2.415], [6.944, 7.592, 0.296], [8.727, 4.647, 3.278], [8.602, 1.87, 3.735], [6.299, 1.971, 10.38], [1.615, 1.177, 0.709], [2.049, 4.424, 0.775], [8.094, 7.186, 6.109], [4.359, 0.746, 1.472], [1.367, 6.987, 0.193], [8.766, 3.342, 9.209], [6.32, 5.747, 2.26], [4.09, 6.265, 0.736], [9.829, 6.752, 4.028], [6.387, 8.093, 8.173], [10.34, 9.456, 10.546], [5.514, 1.301, 7.908], [9.268, 8.672, 8.155], [4.153, 9.827, 4.053]], "O": [[6.759, 2.45, 5.878], [10.312, 0.794, 5.494], [2.3, 10.142, 2.544], [2.156, 4.783, 6.785], [9.664, 0.734, 8.624], [9.254, 9.545, 4.151], [10.1, 5.12, 6.13], [8.481, 9.582, 1.91], [0.78, 2.597, 9.369], [9.07, 5.527, 0.176], [1.581, 8.93, 4.578], [3.699, 2.024, 3.608], [6.415, 3.305, 3.536], [5.001, 8.08, 2.099], [3.164, 5.552, 8.993], [0.212, 5.063, 8.55], [8.178, 2.911, 1.242]], "Si": [[6.966, 4.85, 3.574], [2.094, 1.773, 9.767], [9.184, 9.945, 9.317], [3.592, 5.306, 7.439], [6.408, 8.83, 9.742], [9.603, 6.563, 5.664], [5.372, 2.588, 6.736], [4.809, 2.156, 0.563], [10.131, 9.663, 1.612], [1.207, 8.571, 10.131], [7.47, 3.229, 10.427], [6.19, 0.613, 9.344], [9.754, 0.639, 3.967], [5.327, 5.056, 1.031], [2.802, 0.019, 1.128], [9.11, 3.107, 2.548], [6.483, 7.425, 1.98], [9.354, 5.001, 9.225], [0.213, 8.442, 7.499], [6.888, 7.447, 4.942], [3.392, 9.669, 9.103], [5.094, 8.246, 6.973], [1.156, 7.005, 1.916], [10.007, 2.299, 8.556], [7.957, 7.549, 7.751], [0.594, 4.403, 7.071], [2.833, 2.145, 4.938], [2.784, 8.948, 3.511], [3.968, 0.613, 7.429], [0.11, 8.247, 4.236], [4.554, 0.676, 3.177], [6.993, 1.971, 4.331], [2.609, 5.836, 10.512], [7.568, 6.111, 10.268]]}}, "run_times": ["melt and quench on the learned potential PET-MAD-S 1.6 (with VASP's single points, to correct its pressure), 6 runs (98 to 103 atoms): 6,531 to 7,453 s each on 4 vCPUs (AMD EPYC).", "r²SCAN+rVV10 relaxation in VASP, 6 runs (98 to 103 atoms): 173 to 989 s each on 16 vCPUs (AMD EPYC, Intel Xeon).", "r²SCAN response to a field in VASP, 4 runs (98 to 103 atoms): 628 to 1,285 s each on 16 vCPUs (AMD EPYC).", "r²SCAN+rVV10 force constants in VASP, 4 runs (98 to 103 atoms): 352 to 701 s each on 16 vCPUs (AMD EPYC, Intel Xeon).", "r²SCAN+rVV10 elastic constants in VASP, 6 runs (98 to 103 atoms): 517 to 2,594 s each on 16 vCPUs (AMD EPYC, Intel Xeon).", "HSE06 levels in VASP, 4 runs (98 to 103 atoms): 84 to 173 s each on 16 vCPUs (AMD EPYC, Intel Xeon).", "r²SCAN optical spectrum in VASP, 4 runs (98 to 103 atoms): 356 to 730 s each on 16 vCPUs (AMD EPYC, Intel Xeon)."]}